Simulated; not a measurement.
{"formula": "CaAu4In2Al", "space_group": "R-3m", "property": "orbital make-up of the electronic states", "method": {"name": "r²SCAN, with Löwdin's projections of the states", "program": "our DFT code", "known_error": "In our tests on 61 crystals, our DFT code and VASP agreed within 0.05 eV on a centre and 1 point on a share nine times in ten, but another choice of orbitals often changes a share by 10 to 60% of itself, and typically moves a centre by 0.1 eV, or by 0.3 for an early metal's d and 0.7 for a metal's p."}, "notes": ["Our DFT code projects the states on free atoms' orbitals, made orthogonal by Löwdin's method, and our own script averages over energy, so counts and shares are approximate.", "A shell's centre is the mean energy of the middle 80% of its filled states, over all its element's atoms, and its marks are the means around their 10% and 90% points. Its count includes its share of the bonds, so a formally empty shell has one too.", "Energies are from the Fermi level, and states are counted down to −12 eV, or −17 for In 5s, In 5p and Al 3p. A shell may have gaps between its marks, so its centre is a mean and needn't be a level. Weight in a distant band can pull a mark far out, and the centre too.", "Densities of states are of both spins, and are converged to about 5%, except beside narrow peaks and in dips. Those at the Fermi level are averaged over about 0.1 eV, so beside a steep edge they take in its tail.", "The rest of the states lies in shells that aren't named, such as most elements' outer s, or in no orbital, as between the atoms. Most metals' empty p shells aren't projected on, so their neighbours' counts and shares take in part of that weight.", "The empty d shell of Ca is projected on for the shares, and not for the counts.", "The d shell of Ca is wide enough to take in part of the neighbours' states, so its weight at the Fermi level can be too high.", "These states are calculated without spin–orbit coupling, which would split Au 5d and In 5p."], "structure": {"cell": {"a": 4.626, "c": 26.952}, "sites": [["Ca", "3a", 0, 0, 0], ["Au", "6c", 0, 0, 0.1436], ["Au", "6c", 0, 0, 0.3982], ["In", "6c", 0, 0, 0.252], ["Al", "3b", 0, 0, 0.5]], "relaxed_in": "r²SCAN", "starting_structure": "a calculated one from the Alexandria database"}, "values": {"filled_shells": {"Au 5d": {"electrons_per_atom": 9.7, "centre_eV": -5.11, "lower_mark_eV": -6.5, "upper_mark_eV": -3.8}, "In 5s": {"electrons_per_atom": 1.4, "centre_eV": -5.62, "lower_mark_eV": -8.6, "upper_mark_eV": -1.2}, "In 5p": {"electrons_per_atom": 2.4, "centre_eV": -3.42, "lower_mark_eV": -7.1, "upper_mark_eV": -0.5}, "Al 3p": {"electrons_per_atom": 2.3, "centre_eV": -4.73, "lower_mark_eV": -8.2, "upper_mark_eV": -0.8}}, "states_at_the_fermi_level_per_eV_per_atom": 0.3, "mean_states_per_eV_per_atom_in_ranges_from_the_fermi_level": {"−1.5 to 0 eV": 0.31, "−0.3 to 0 eV": 0.3, "0 to 0.3 eV": 0.3, "0 to 1.5 eV": 0.37}, "shares_at_the_fermi_level_percent": {"In 5p": 32, "Ca 3d": 14, "Al 3p": 11, "Au 5d": 11, "In 5s": 8, "the rest": 23}, "states_at_the_fermi_level_per_eV_per_atom_of_its_element": {"Ca 3d": 0.35, "Au 5d": 0.067, "In 5s": 0.092, "In 5p": 0.39, "Al 3p": 0.27}}, "ground_state": {"method": "r²SCAN", "program": "our DFT code", "energy_above_hull_meV_per_atom": 108, "magnetic_order": "none"}, "notes_on_the_results": {"notes": ["Within 1.5 eV of the Fermi level the density of states, per eV and atom and averaged over about 0.1 eV, is highest (0.52) at +0.95 eV. Within 1.5 eV of the Fermi level it is lowest (0.28) at the upper end of that range."]}, "run_times": {"this_property": ["Our DFT code, r²SCAN single point with density of states, 2 runs (8 atoms, 9×9×9 k-mesh, 17×17×17 k-mesh for the density of states): 55 to 74 s each on 16 vCPUs (Intel Xeon).", "Of these, the runs added for the analysis of the shells (methods run: r²SCAN) used 15 vCPU-minutes.", "Of these, the runs added for the analysis of the Fermi level (methods run: r²SCAN) used 20 vCPU-minutes.", "A calculation may also rest on runs that weren't added for it."]}}